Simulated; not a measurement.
{"formula": "ZnNiP2O7", "space_group": "P2_1/c", "property": "effective masses", "method": {"name": "r²SCAN+U without spin–orbit coupling or phonons, as the bare bands' conductivity masses, averaged over each edge's carriers at 300 K", "program": "The DFT code and BoltzTraP2 26.3.1"}, "notes": ["A carrier's mass is the harmonic mean over directions.", "The distance to the next band is the least at one k-point, among the states within 0.1 eV of the edge.", "The moments are held in their order, which a real crystal may have lost at 300 K. Another order, even of nearly the same energy, can halve or double a heavy mass.", "Values are capped at 50 mₑ. A heavier mass is only rough, and the interpolation's noise can make it far too light.", "These masses can depend strongly on the U, and with the same U two codes differed by a quarter in one of our tests. Real carriers in such a crystal may hop as small polarons, which are left out.", "The remaining notes are on the crystal's structure and ground state.", "In our tests on oxides of divalent Mn or Ni, the gap in r²SCAN with a U was mostly too narrow, by up to 1.8 eV.", "r²SCAN+U can choose the wrong magnetic order, or give one to a crystal that really has none."], "caution": "Some of these results are doubtful; see the notes after them.", "structure": {"cell": {"a": 6.955, "b": 8.29, "c": 9.008, "beta": 113.64}, "sites": [["Zn", "4e", 0.1956, 0.0559, 0.3187], ["Ni", "4e", 0.2709, 0.075, 0.8911], ["P", "4e", 0.0291, 0.726, 0.9676], ["P", "4e", 0.4403, 0.7297, 0.2589], ["O", "4e", 0.0225, 0.0905, 0.6573], ["O", "4e", 0.0552, 0.6106, 0.4], ["O", "4e", 0.1276, 0.2347, 0.4525], ["O", "4e", 0.2466, 0.6689, 0.1009], ["O", "4e", 0.3812, 0.2392, 0.2989], ["O", "4e", 0.3894, 0.613, 0.8164], ["O", "4e", 0.4786, 0.5921, 0.3802]], "relaxed_in": "r²SCAN+U (U = 2.4 eV on Ni)", "starting_structure": "a calculated one from the Materials Project"}, "values": {"electron_mass_mₑ": "over 50", "electron_masses_by_direction_mₑ": {"along b": "over 50", "at 5° from c": "over 50", "at 5° from the normal to the bc plane": "over 50"}, "electron_density_of_states_mass_mₑ": 30, "effective_density_of_conduction_states_at_300_K_per_cm3": 4e+21, "distance_to_the_next_conduction_band_of_its_spin_eV": 0.0, "hole_mass_mₑ": 6.8, "hole_masses_by_direction_mₑ": {"along b": 3.6, "along c": 6.3, "normal to the bc plane": "over 50"}, "hole_density_of_states_mass_mₑ": 5.7, "effective_density_of_valence_states_at_300_K_per_cm3": 3.5e+20, "distance_to_the_next_valence_band_of_its_spin_eV": 0.0}, "ground_state": {"method": "r²SCAN+U", "program": "dft", "energy_above_hull_meV_per_atom": 0, "magnetic_order": "antiferromagnetic"}, "notes_on_the_results": {"notes": ["Electrons: 85 mₑ along b, 130 at 5° from c and 800 at 5° from the normal to the bc plane, with a harmonic mean of 140. Their density-of-states mass, with all bands and valleys, is 29.5 mₑ. Two bands of one spin meet at the edge, to within 5 meV.", "Holes: 3.64 mₑ along b, 6.33 along c and 120 normal to the bc plane, with a harmonic mean of 6.80. Their density-of-states mass, with all bands and valleys, is 5.74 mₑ. At the edge's own wavevector, the next band of its spin lies 0.14 eV lower. Among the states within 0.1 eV of the edge, that vertical distance falls to zero.", "The magnetic cell is twice as large as the crystal's primitive cell. That folds the bands, so the next band can be the same one, brought from another wavevector."], "on_the_method": {"known_error": "We have no test on magnets or on bands as narrow as its electrons' and holes', whose masses depend strongly on the functional and the U, and whose real carriers often hop as small polarons."}}, "run_times": {"this_property": ["r²SCAN+U single point with band energies, 11 runs (88 atoms, 48 k-points, spin-polarised): from 49 s (bands at 1 k-point) to 5.7 min (bands at 104 k-points) on 16 vCPUs, summing to 42 min.", "BoltzTraP2, band interpolation and Boltzmann transport (88 atoms, 44 bands, 179 irreducible k-points): 6 s on 4 vCPUs (AMD EPYC).", "Together these used 11 vCPU-hours."]}}